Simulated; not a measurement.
{"formula": "PtAg5", "space_group": "Cmmm", "property": "optical response and colour of a metal", "method": {"name": "r²SCAN", "program": "dft", "known_error": "In our tests on 21 metals, its reflectance near 633 nm missed the measured one by 4 percentage points in the median, but by 19 to 28 in copper, TiN and AuAl₂, and in an earlier test by 38 in VN."}, "notes": ["The spectrum is that of independent particles, without local fields or spin–orbit coupling. The free electrons' damping isn't calculated, but taken as 0.1 eV. The transitions between bands are smeared by 0.1 eV, and their lifetimes, which would smooth peaks and dips, are left out.", "A reflectance is a flat surface's at normal incidence, and the colour is that of its mirror reflection in daylight. They and ε are means over polarisations. The film is free-standing and has that mean ε, and the sunlight is AM1.5G. The sphere is far smaller than the wavelength, and a value for a range is a mean over photon energy.", "r²SCAN puts the filled d bands of Ag too high, so any transitions from them begin too low, in a true metal by some tenths of an eV.", "The lowest plasmon is taken as the first energy at which ε₁ rises through zero with an ε₂ under 2, or under 5 if that zero is sharp."], "structure": {"cell": {"a": 4.079, "b": 12.133, "c": 4.083}, "sites": [["Pt", "2a", 0, 0, 0], ["Ag", "2c", 0.5, 0, 0.5], ["Ag", "4i", 0, 0.3344, 0], ["Ag", "4j", 0, 0.1645, 0.5]], "relaxed_in": "r²SCAN", "starting_structure": "a calculated one from the Alexandria database"}, "values": {"unscreened_plasma_energy_of_free_electrons_eV": 6.79, "least_unscreened_plasma_energy_over_polarisations_eV": 6.41, "polarisation_of_plasmon_and_onset": "none, as they are those of the mean ε", "lowest_plasmon_eV": null, "interband_onset_eV": null, "reflectance_percent": {"450 nm": 57, "550 nm": 59, "633 nm": 67, "650 nm": 69}, "permittivity_at_633_nm": {"ε1": -9.4, "ε2": 9.4}, "interband_ε2": {"0.5 eV": 82, "0.75 eV": 56, "1 eV": 18, "1.25 eV": 11, "1.5 eV": 7.8, "2 eV": 8.8, "3 eV": 6.7, "5 eV": 4.3}, "plasmonic_quality_−ε1/ε2_at_633_nm": 1.0, "colour_CIELAB": {"L*": 82, "a*": 3, "b*": 4, "C*": 5}, "sunlight_absorbed_by_an_opaque_piece_percent": 26, "daylight_through_a_10_nm_film_percent": 38, "width_of_hyperbolic_range_eV": 0.0, "absorption_of_a_small_sphere_in_water_um2_per_um3": {"400 to 700 nm": 28, "700 to 1350 nm": 3.2}, "mean_interband_ε2_from_800_to_2500_nm": 30}, "ground_state": {"method": "r²SCAN", "program": "dft", "energy_above_hull_meV_per_atom": 14, "magnetic_order": "none"}, "notes_on_the_results": {"notes": ["The free electrons' plasma energy is 6.79 eV (6.4 along a, 6.9 along b and 7.0 along c). The mean ε₁ first rises through zero at 6.68 eV, but with an ε₂ of 2.9 that is too damped to count as a plasmon. With such a loss a zero counts only if its width is under a fifth of its energy, and this one's width is more than that energy. The mean ε has no plasmon up to 24 eV.", "The mean ε₂ of the transitions between bands is already over 1 at 0.3 eV, the lowest energy that is looked at, so no onset is given.", "At 633 nm, depending on the polarisation, it reflects 69% along a, 67% along b and 66% along c, a contrast of 4 points by the unrounded values.", "The absorption of a small sphere of it in water has no strong, clear peak between 0.5 and 5 eV, but rises to 88 μm² per μm³ by 5 eV. The sphere's plasmon needs ε₁ near −3.5 and a small ε₂.", "From 6.44 eV to 6.90 eV, ε₁ is negative for one polarisation and positive for another. But to count as hyperbolic it has to be larger in size than ε₂ in both, and no such range is 0.05 eV wide. Within that stretch it comes nearest at 6.66 eV, where ε is −0.09 + 2.9i along a, −0.03 + 2.9i along b and 0.09 + 2.9i along c."]}, "run_times": {"this_property": ["r²SCAN single point with independent-particle optics (6 atoms, 576 k-points, 94 bands, k·p interpolation between the k-points): 2.3 min on 4 vCPUs (Intel Xeon)."]}}